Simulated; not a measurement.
{"series": "The resistance of the (20-27)[1-210] symmetric tilt boundary in hcp conductors", "what_changes": "the conductor, and with it any crystal structure and the boundary's lowest form, such as which element lies on its plane", "about": "These values are gathered from the members' own records, and the series may have further members that aren't given here. A pair of members is compared in the methods that have both. The methods disagree on it if two put it in opposite orders, each by more than any stated margin, and it's otherwise too close to tell if one is within that margin. Signs are counted likewise. A percentage is null where the mean size is within the margin. Agreement between methods doesn't show that they're right.", "quantities": [{"quantity": "the specific resistance at 300 K, in fΩ m²", "methods_and_checks": [{"for": ["Co (hcp)"], "about": "The resistance leaves out the perfect crystals' ballistic one. In a magnet each spin's resistance is found alone, and the two are combined in parallel. This method missed its lab check. As a share of what measured polycrystals show for each boundary crossed, which is itself uncertain by up to twofold, the median resistance of clean coincidence boundaries was about 90% in Al, 20% in Cu and 20% in Ni. Against less certain measurements it was about 50% in Au and 80% in Mo. Aluminium's coherent twin resisted 9 times as much as in its one measurement, in each of two programs. Earlier studies by this method missed too, as real boundaries in bulk metals resisted more than the calculated ones."}, {"for": ["Ru (hcp)"], "about": "Landauer transmission from plane-wave DFT, in r²SCAN, PBEsol and LAK (the meta-GGA of Lebeda, Aschebrock and Kümmel), across one flat, ordered boundary that r²SCAN relaxed from potentials' proposals. The resistance leaves out the perfect crystals' ballistic one. This method missed its lab check. As a share of what measured polycrystals show for each boundary crossed, which is itself uncertain by up to twofold, the median resistance of clean coincidence boundaries was about 90% in Al, 20% in Cu and 20% in Ni. Against less certain measurements it was about 50% in Au and 80% in Mo. Aluminium's coherent twin resisted 9 times as much as in its one measurement, in each of two programs. Earlier studies by this method missed too, as real boundaries in bulk metals resisted more than the calculated ones."}], "members": [{"member": "Co (hcp)"}, {"member": "Ru (hcp)", "note": "Few or none of the search's random starts led straight to this form, so a lower one may well exist. In the transmission's longer slab r²SCAN leaves a force of 0.15 eV/Å on a relaxed atom.", "r²SCAN": 0.492, "PBEsol": 0.494, "LAK": 0.494}]}]}